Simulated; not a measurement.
{"formula": "BiMnO3", "space_group": "P2_1/c", "property": "magnetic ordering temperature, exchange couplings and magnons", "method": {"name": "r²SCAN linear response, with a classical Monte Carlo", "program": "The DFT code and UppASD 6.0.2"}, "notes": ["The spins are turned slightly, with all the electrons free to relax, and the energy is mapped on E = −Σ J e·e over pairs of unit vectors, so a positive J favours parallel spins.", "The response leaves out the U with which the crystal was relaxed.", "The Curie–Weiss temperature is much rougher than an ordering temperature, and can have the wrong sign where couplings compete.", "A coupling's neighbours are the number of such pairs that an atom of its first site has, on average.", "With the same couplings, quantum spins S would have mean-field and Curie–Weiss temperatures (S + 1)/S times as large as these classical ones.", "An element's sites are numbered as they come in the structure.", "The values leave out spin–orbit coupling.", "The remaining notes are on the crystal's structure and ground state.", "In our tests on oxides, the gap in r²SCAN with a U missed measured ones by 0.5 eV on average, and was about as often too wide as too narrow.", "r²SCAN+U can choose the wrong magnetic order, or give one to a crystal that really has none."], "caution": "Some of these results are doubtful; see the notes after them.", "values": {"curie_temperature_K": 234, "mean_field_temperature_K": 349, "curie_weiss_temperature_K": 339, "model_keeps_the_order": true, "magnon_bandwidth_meV": 90, "spin_wave_stiffness_meV_Å2": 104, "exchange_stiffness_pJ_per_m": 2.7, "mean_spins_with_what_they_induce_μB": {"Mn1": 3.96, "Mn2": 4.0, "Mn3": 4.02}, "chief_couplings": [{"pair": "Mn1–Mn3", "distance_Å": 3.8, "neighbours": 2, "J_meV": 8.0}, {"pair": "Mn1–Mn3", "distance_Å": 3.97, "neighbours": 2, "J_meV": 21.8}, {"pair": "Mn1–Mn3", "distance_Å": 4.13, "neighbours": 2, "J_meV": 22.6}, {"pair": "Mn2–Mn3", "distance_Å": 3.85, "neighbours": 2, "J_meV": 5.4}, {"pair": "Mn2–Mn3", "distance_Å": 3.95, "neighbours": 2, "J_meV": 16.2}, {"pair": "Mn2–Mn3", "distance_Å": 4.02, "neighbours": 2, "J_meV": 12.8}]}, "measured": ["Measured on BiMnO3 (perovskite): Curie temperature 105 K.", "Measured on BiMnO3 (perovskite): Curie temperature 105 K (bulk).", "Measured on BiMnO3 (monoclinic distorted perovskite): Curie-Weiss temperature 110 K (magnetic susceptibility).", "Measured on BiMnO3 (phase not stated): Curie-Weiss temperature 126 K."], "structure": {"cell": {"a": 9.684, "b": 5.521, "c": 9.898, "beta": 111.13}, "sites": [["Bi", "4e", 0.1133, 0.0328, 0.3755], ["Bi", "4e", 0.3775, 0.0247, 0.1412], ["Mn", "2a", 0, 0, 0], ["Mn", "2d", 0.5, 0, 0.5], ["Mn", "4e", 0.253, 0.0218, 0.7416], ["O", "4e", 0.1016, 0.6706, 0.106], ["O", "4e", 0.1315, 0.0663, 0.8915], ["O", "4e", 0.1426, 0.1766, 0.1617], ["O", "4e", 0.3369, 0.0584, 0.5608], ["O", "4e", 0.39, 0.7367, 0.3289], ["O", "4e", 0.4173, 0.2452, 0.3404]], "relaxed_in": "r²SCAN+U (U = 1.7 eV on Mn)", "starting_structure": "a calculated one from the Materials Project"}, "ground_state": {"method": "r²SCAN+U", "program": "dft", "energy_above_hull_meV_per_atom": 22, "magnetic_order": "ferromagnetic"}, "notes_on_the_results": {"notes": ["In this calculation it is an insulator, with a gap of 0.21 eV. That is judged on a k-mesh, between whose points so narrow a gap may close.", "All of one atom's couplings add up to: Mn1 +113, Mn2 +69.6, Mn3 +84.2 meV. The model fades them out between 7 and 14 Å, and each sum is of the faded ones, though the chief couplings are given whole.", "In the model this order is stable against every small turn, so no spiral, canting or other order lies lower.", "The magnons are from linear spin-wave theory without anisotropy. Their stiffness is the geometric mean of three principal values that run from 95 to 120 meV Å².", "The response is on a k-mesh of 54 points, with a smearing of 0.05 eV.", "For Cr, Mn, Fe and Ni, r²SCAN's couplings are usually too strong (judging by Alaei et al., arXiv:2504.15764). Classical spins order too low, which partly hides that in the temperature.", "The remaining notes are on the crystal's structure and ground state.", "The ground state's band edges weren't searched for again with spin–orbit coupling, so its gap with that may be too wide."]}, "run_times": {"this_property": ["r²SCAN single point (40 atoms, 32 k-points, spin-polarised, light settings): 50 s on 16 vCPUs (AMD EPYC).", "r²SCAN single point with exchange couplings (40 atoms, 54 k-points, spin-polarised): 17 min on 16 vCPUs (Intel Xeon).", "UppASD, classical Heisenberg Monte Carlo temperature scan with the model's ground state and spin waves (8 spins and 718 couplings per cell, supercells of some thousands of spins): 2.6 min on 2 vCPUs (AMD EPYC).", "Together these used 4.9 vCPU-hours."]}}